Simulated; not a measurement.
{"series": "O on the dangling bonds in a stack of Al₂O₃ on As-terminated In₀.₅Ga₀.₅As(001)", "what_changes": "the site", "about": "These values are gathered from the members' own records, and the series may have further members that aren't given here. A pair of members is compared in the methods that have both. The methods disagree on it if two put it in opposite orders, each by more than any stated margin, and it's otherwise too close to tell if one is within that margin. Signs are counted likewise. A percentage is null where the mean size is within the margin. Agreement between methods doesn't show that they're right.", "quantities": [{"quantity": "the binding energy against the free atoms or radicals, in eV, with the Fermi level at mid-gap in In₀.₅Ga₀.₅As", "methods_and_checks": ["Plane-wave PAW DFT, with waves that fade out about a cutoff of 510 eV and end at 561, the one k-point (¼, ¼, ¼) and 0.01 eV of Gaussian smearing. The meta-GGA r²SCAN and the screened hybrid HSE06 each relaxed all the atoms, at a fixed lattice. The learned potential PET-MAD proposed the forms. Each defect is in its lowest held charge, and a group such as OH is whole unless a note says otherwise. A layer's band edges are calculated apart, in the same functional on a k-mesh, and lined up by the potential at its inner atoms. They are the bulk material's, and lack a thin layer's confinement, though a monolayer's are those of the lone sheet. A crystal's have r²SCAN's shift from spin–orbit coupling, which nothing else has, and a glass's lie in the tails of its bands. Against 10 measured activation energies of H₂'s reaction with dangling bonds and of the H's loss, with zero-point terms, HSE06 was 0.35 eV off on average (16% of their size). That missed our marks, but beat predicting no change between like cases. The others' mean misses were: HISS 0.36 eV (17%), r²SCAN 0.39 eV (18%). At the Si and Ge of a channel, its barriers counted from H₂ in the gas were on average 0.33 eV too low (21%), and its energies to free an H atom 0.48 eV too high (18%). Some of the measured barriers count from H₂ dissolved in the oxide, which could move that first error by 0.1 eV (6%) either way. Those are all in Si, SiGe, SiC or SiO₂, and no other material's, passivant's or step's energy was checked. r²SCAN's anharmonic X–H stretches were on average 2.6% from 12 measured ones, some of them on free surfaces. That failed our check, as it did no better between like cases than predicting no change. Against 10 measured levels of dangling bonds at Si and SiC under SiO₂, HSE06 was 0.58 eV off on average (28% of the gap). That failed our check, as it did no better between like cases than predicting no change. On Si its +1/0 levels were on average 0.31 eV too low (28%), and its 0/−1 levels 0.13 eV too high (12%). On SiC those of a C adatom over a second-layer C, which may not be the measured centre, were 2.01 eV too high (62%). Against 46 measured levels of main-group defects in bulk crystals, placed in the middle of such stacks' channels, HSE06 gave a value for 43, and was 0.13 eV off on average (7% of the gap). That missed our marks, but beat predicting no change between like cases. Against 24 measured levels of transition metals placed likewise, HSE06 was 0.18 eV off on average (13% of the gap). That passed our check. Against 9 measured levels in insulators, which are less surely assigned, HSE06 gave a value for 7, and was 0.54 eV off on average (8% of the insulator's calculated gap), mostly too low. That missed our marks, but beat predicting no change between like cases. Against 36 measured valence offsets at insulators, HSE06 was 0.73 eV off on average (36% of their size), mostly too low. That missed our marks, but beat predicting no change between like cases. HSE06's isotropic hyperfine couplings were a median of 22% from 9 measured ones. That missed our marks, but beat predicting no change between like cases. For Al₂O₃ on As-terminated In₀.₅Ga₀.₅As(001), the HSE06 barrier for holes from In₀.₅Ga₀.₅As into amorphous Al₂O₃, as a mean over its interfaces, is 1.17 eV (44%) over one laboratory's measurement. For Al₂O₃ on As-terminated In₀.₅Ga₀.₅As(001), the HSE06 barrier for electrons from the valence edge of In₀.₅Ga₀.₅As into amorphous Al₂O₃, as a mean over its interfaces, is 1.76 eV (52%) under the median of 2 laboratories' measurements. On Al₂O₃ on As-terminated In₀.₅Ga₀.₅As(001): Its faces' As was allowed to bond to the film's metal but not to O, which sets a large dipole. Seven As atoms there are threefold. In HSE06 the film's bands, and probably its defects' levels with them, lie 1.7 eV lower against the channel than on a cation-terminated (001) face, and the barrier for electrons is 1.1 eV in place of 2.8. Measured barriers are nearer the latter."], "members": [{"member": "a dangling bond on As, backed by one Al, one Ga and one In, at H107, 0.8 Å into the In₀.₅Ga₀.₅As from interface 2, the lower As-terminated (001) face of In₀.₅Ga₀.₅As under Al₂O₃", "note": "At mid-gap HSE06 has the charge +1 when bare, and +1 with the passivant. The stack was built round an H atom at this site, so a larger passivant may have less room than one that was there as the insulator grew. In HSE06 the passivant isn't only a cap, as it also bonds to other atoms: in charge +1, Al188; in charge 0 and −1, In13 and Al115. Such a charge's energies aren't those of one bond. Bare: In HSE06's charge +1 every held start rebonded, so that the defect left the site at which it was made, or spread into the glass. A level to a charge that stayed includes that rearrangement, which needn't be undone when the carrier returns. ", "HSE06": 5.85, "HISS": 6.04, "r²SCAN": 6.1}, {"member": "a dangling bond on As, backed by one As, one Ga and one In, at H105, 0.9 Å into the In₀.₅Ga₀.₅As from interface 1, the upper As-terminated (001) face of In₀.₅Ga₀.₅As under Al₂O₃", "note": "At mid-gap HSE06 has the charge −1 when bare, and −1 with the passivant. The stack was built round an H atom at this site, so a larger passivant may have less room than one that was there as the insulator grew. In HSE06 the passivant isn't only a cap, as it also bonds to other atoms: in charge +1 and 0, Ga92; in charge −1, Al135 and Al200. Such a charge's energies aren't those of one bond. In HSE06's charge −2 the passivant has left the defect's own atoms, and bonds to Al135, Al180 and Al200. In HSE06's charge −3 the passivant has left the defect's own atoms, and bonds to Al135, Al180 and Al200. Bare: In r²SCAN the search found a lower electronic state for charge +1, whose energy is given without a relaxation of its own. With the passivant: In HSE06's charge −2 and −3 every held start rebonded, so that the defect left the site at which it was made, or spread into the glass. A level to a charge that stayed includes that rearrangement, which needn't be undone when the carrier returns. With the passivant: In charge +1 the atoms ended in different forms in HSE06 and r²SCAN, so part of their difference is one of structure.", "HSE06": 5.34, "HISS": 5.31, "r²SCAN": 5.63}], "agreement": {"margin": 0.05, "all methods": {"on_each_member's_sign": {"agree": 2, "disagree": 0}, "on_each_pair's_order": {"agree": 1, "disagree": 0}}, "HISS against HSE06": {"on_each_member's_sign": {"agree": 2, "disagree": 0}, "on_each_pair's_order": {"agree": 1, "disagree": 0}, "mean_difference": 0.08, "mean_absolute_difference_as_percent_of_the_mean_size": 2.0, "mean_absolute_difference_in_changes_between_members_as_percent_of_their_mean_size": 43.1}, "r²SCAN against HSE06": {"on_each_member's_sign": {"agree": 2, "disagree": 0}, "on_each_pair's_order": {"agree": 1, "disagree": 0}, "mean_difference": 0.27, "mean_absolute_difference_as_percent_of_the_mean_size": 4.8, "mean_absolute_difference_in_changes_between_members_as_percent_of_their_mean_size": 7.8}}}, {"quantity": "the energy that passivation takes up, in eV, with atoms exchanged with their elements and the Fermi level at mid-gap in In₀.₅Ga₀.₅As", "methods_and_checks": ["Plane-wave PAW DFT, with waves that fade out about a cutoff of 510 eV and end at 561, the one k-point (¼, ¼, ¼) and 0.01 eV of Gaussian smearing. The meta-GGA r²SCAN and the screened hybrid HSE06 each relaxed all the atoms, at a fixed lattice. The learned potential PET-MAD proposed the forms. Each defect is in its lowest held charge, and a group such as OH is whole unless a note says otherwise. A layer's band edges are calculated apart, in the same functional on a k-mesh, and lined up by the potential at its inner atoms. They are the bulk material's, and lack a thin layer's confinement, though a monolayer's are those of the lone sheet. A crystal's have r²SCAN's shift from spin–orbit coupling, which nothing else has, and a glass's lie in the tails of its bands. Against 10 measured activation energies of H₂'s reaction with dangling bonds and of the H's loss, with zero-point terms, HSE06 was 0.35 eV off on average (16% of their size). That missed our marks, but beat predicting no change between like cases. The others' mean misses were: HISS 0.36 eV (17%), r²SCAN 0.39 eV (18%). At the Si and Ge of a channel, its barriers counted from H₂ in the gas were on average 0.33 eV too low (21%), and its energies to free an H atom 0.48 eV too high (18%). Some of the measured barriers count from H₂ dissolved in the oxide, which could move that first error by 0.1 eV (6%) either way. Those are all in Si, SiGe, SiC or SiO₂, and no other material's, passivant's or step's energy was checked. r²SCAN's anharmonic X–H stretches were on average 2.6% from 12 measured ones, some of them on free surfaces. That failed our check, as it did no better between like cases than predicting no change. Against 10 measured levels of dangling bonds at Si and SiC under SiO₂, HSE06 was 0.58 eV off on average (28% of the gap). That failed our check, as it did no better between like cases than predicting no change. On Si its +1/0 levels were on average 0.31 eV too low (28%), and its 0/−1 levels 0.13 eV too high (12%). On SiC those of a C adatom over a second-layer C, which may not be the measured centre, were 2.01 eV too high (62%). Against 46 measured levels of main-group defects in bulk crystals, placed in the middle of such stacks' channels, HSE06 gave a value for 43, and was 0.13 eV off on average (7% of the gap). That missed our marks, but beat predicting no change between like cases. Against 24 measured levels of transition metals placed likewise, HSE06 was 0.18 eV off on average (13% of the gap). That passed our check. Against 9 measured levels in insulators, which are less surely assigned, HSE06 gave a value for 7, and was 0.54 eV off on average (8% of the insulator's calculated gap), mostly too low. That missed our marks, but beat predicting no change between like cases. Against 36 measured valence offsets at insulators, HSE06 was 0.73 eV off on average (36% of their size), mostly too low. That missed our marks, but beat predicting no change between like cases. HSE06's isotropic hyperfine couplings were a median of 22% from 9 measured ones. That missed our marks, but beat predicting no change between like cases. For Al₂O₃ on As-terminated In₀.₅Ga₀.₅As(001), the HSE06 barrier for holes from In₀.₅Ga₀.₅As into amorphous Al₂O₃, as a mean over its interfaces, is 1.17 eV (44%) over one laboratory's measurement. For Al₂O₃ on As-terminated In₀.₅Ga₀.₅As(001), the HSE06 barrier for electrons from the valence edge of In₀.₅Ga₀.₅As into amorphous Al₂O₃, as a mean over its interfaces, is 1.76 eV (52%) under the median of 2 laboratories' measurements. On Al₂O₃ on As-terminated In₀.₅Ga₀.₅As(001): Its faces' As was allowed to bond to the film's metal but not to O, which sets a large dipole. Seven As atoms there are threefold. In HSE06 the film's bands, and probably its defects' levels with them, lie 1.7 eV lower against the channel than on a cation-terminated (001) face, and the barrier for electrons is 1.1 eV in place of 2.8. Measured barriers are nearer the latter."], "members": [{"member": "a dangling bond on As, backed by one Al, one Ga and one In, at H107, 0.8 Å into the In₀.₅Ga₀.₅As from interface 2, the lower As-terminated (001) face of In₀.₅Ga₀.₅As under Al₂O₃", "note": "At mid-gap HSE06 has the charge +1 when bare, and +1 with the passivant. The stack was built round an H atom at this site, so a larger passivant may have less room than one that was there as the insulator grew. In HSE06 the passivant isn't only a cap, as it also bonds to other atoms: in charge +1, Al188; in charge 0 and −1, In13 and Al115. Such a charge's energies aren't those of one bond. Bare: In HSE06's charge +1 every held start rebonded, so that the defect left the site at which it was made, or spread into the glass. A level to a charge that stayed includes that rearrangement, which needn't be undone when the carrier returns. ", "HSE06": -3.13, "HISS": -3.5, "r²SCAN": -3.28}, {"member": "a dangling bond on As, backed by one As, one Ga and one In, at H105, 0.9 Å into the In₀.₅Ga₀.₅As from interface 1, the upper As-terminated (001) face of In₀.₅Ga₀.₅As under Al₂O₃", "note": "At mid-gap HSE06 has the charge −1 when bare, and −1 with the passivant. The stack was built round an H atom at this site, so a larger passivant may have less room than one that was there as the insulator grew. In HSE06 the passivant isn't only a cap, as it also bonds to other atoms: in charge +1 and 0, Ga92; in charge −1, Al135 and Al200. Such a charge's energies aren't those of one bond. In HSE06's charge −2 the passivant has left the defect's own atoms, and bonds to Al135, Al180 and Al200. In HSE06's charge −3 the passivant has left the defect's own atoms, and bonds to Al135, Al180 and Al200. Bare: In r²SCAN the search found a lower electronic state for charge +1, whose energy is given without a relaxation of its own. With the passivant: In HSE06's charge −2 and −3 every held start rebonded, so that the defect left the site at which it was made, or spread into the glass. A level to a charge that stayed includes that rearrangement, which needn't be undone when the carrier returns. With the passivant: In charge +1 the atoms ended in different forms in HSE06 and r²SCAN, so part of their difference is one of structure.", "HSE06": -2.62, "HISS": -2.78, "r²SCAN": -2.8}], "agreement": {"margin": 0.05, "all methods": {"on_each_member's_sign": {"agree": 2, "disagree": 0}, "on_each_pair's_order": {"agree": 1, "disagree": 0}}, "HISS against HSE06": {"on_each_member's_sign": {"agree": 2, "disagree": 0}, "on_each_pair's_order": {"agree": 1, "disagree": 0}, "mean_difference": -0.265, "mean_absolute_difference_as_percent_of_the_mean_size": 9.2, "mean_absolute_difference_in_changes_between_members_as_percent_of_their_mean_size": 41.2}, "r²SCAN against HSE06": {"on_each_member's_sign": {"agree": 2, "disagree": 0}, "on_each_pair's_order": {"agree": 1, "disagree": 0}, "mean_difference": -0.165, "mean_absolute_difference_as_percent_of_the_mean_size": 5.7, "mean_absolute_difference_in_changes_between_members_as_percent_of_their_mean_size": 5.9}}}, {"quantity": "the level +1/0 with the passivant, in eV over the valence edge of In₀.₅Ga₀.₅As", "methods_and_checks": ["Plane-wave PAW DFT, with waves that fade out about a cutoff of 510 eV and end at 561, the one k-point (¼, ¼, ¼) and 0.01 eV of Gaussian smearing. The meta-GGA r²SCAN and the screened hybrid HSE06 each relaxed all the atoms, at a fixed lattice. The learned potential PET-MAD proposed the forms. Each defect is in its lowest held charge, and a group such as OH is whole unless a note says otherwise. A layer's band edges are calculated apart, in the same functional on a k-mesh, and lined up by the potential at its inner atoms. They are the bulk material's, and lack a thin layer's confinement, though a monolayer's are those of the lone sheet. A crystal's have r²SCAN's shift from spin–orbit coupling, which nothing else has, and a glass's lie in the tails of its bands. Against 10 measured activation energies of H₂'s reaction with dangling bonds and of the H's loss, with zero-point terms, HSE06 was 0.35 eV off on average (16% of their size). That missed our marks, but beat predicting no change between like cases. The others' mean misses were: HISS 0.36 eV (17%), r²SCAN 0.39 eV (18%). At the Si and Ge of a channel, its barriers counted from H₂ in the gas were on average 0.33 eV too low (21%), and its energies to free an H atom 0.48 eV too high (18%). Some of the measured barriers count from H₂ dissolved in the oxide, which could move that first error by 0.1 eV (6%) either way. Those are all in Si, SiGe, SiC or SiO₂, and no other material's, passivant's or step's energy was checked. r²SCAN's anharmonic X–H stretches were on average 2.6% from 12 measured ones, some of them on free surfaces. That failed our check, as it did no better between like cases than predicting no change. Against 10 measured levels of dangling bonds at Si and SiC under SiO₂, HSE06 was 0.58 eV off on average (28% of the gap). That failed our check, as it did no better between like cases than predicting no change. On Si its +1/0 levels were on average 0.31 eV too low (28%), and its 0/−1 levels 0.13 eV too high (12%). On SiC those of a C adatom over a second-layer C, which may not be the measured centre, were 2.01 eV too high (62%). Against 46 measured levels of main-group defects in bulk crystals, placed in the middle of such stacks' channels, HSE06 gave a value for 43, and was 0.13 eV off on average (7% of the gap). That missed our marks, but beat predicting no change between like cases. Against 24 measured levels of transition metals placed likewise, HSE06 was 0.18 eV off on average (13% of the gap). That passed our check. Against 9 measured levels in insulators, which are less surely assigned, HSE06 gave a value for 7, and was 0.54 eV off on average (8% of the insulator's calculated gap), mostly too low. That missed our marks, but beat predicting no change between like cases. Against 36 measured valence offsets at insulators, HSE06 was 0.73 eV off on average (36% of their size), mostly too low. That missed our marks, but beat predicting no change between like cases. HSE06's isotropic hyperfine couplings were a median of 22% from 9 measured ones. That missed our marks, but beat predicting no change between like cases. For Al₂O₃ on As-terminated In₀.₅Ga₀.₅As(001), the HSE06 barrier for holes from In₀.₅Ga₀.₅As into amorphous Al₂O₃, as a mean over its interfaces, is 1.17 eV (44%) over one laboratory's measurement. For Al₂O₃ on As-terminated In₀.₅Ga₀.₅As(001), the HSE06 barrier for electrons from the valence edge of In₀.₅Ga₀.₅As into amorphous Al₂O₃, as a mean over its interfaces, is 1.76 eV (52%) under the median of 2 laboratories' measurements. On Al₂O₃ on As-terminated In₀.₅Ga₀.₅As(001): Its faces' As was allowed to bond to the film's metal but not to O, which sets a large dipole. Seven As atoms there are threefold. In HSE06 the film's bands, and probably its defects' levels with them, lie 1.7 eV lower against the channel than on a cation-terminated (001) face, and the barrier for electrons is 1.1 eV in place of 2.8. Measured barriers are nearer the latter."], "members": [{"member": "a dangling bond on As, backed by one Al, one Ga and one In, at H107, 0.8 Å into the In₀.₅Ga₀.₅As from interface 2, the lower As-terminated (001) face of In₀.₅Ga₀.₅As under Al₂O₃", "note": "In HSE06 these two charges are never the lowest together. The stack was built round an H atom at this site, so a larger passivant may have less room than one that was there as the insulator grew. In HSE06 the passivant isn't only a cap, as it also bonds to other atoms: in charge +1, Al188; in charge 0 and −1, In13 and Al115. Such a charge's energies aren't those of one bond. Bare: In HSE06's charge +1 every held start rebonded, so that the defect left the site at which it was made, or spread into the glass. A level to a charge that stayed includes that rearrangement, which needn't be undone when the carrier returns. ", "HSE06": 0.55, "HISS": 0.68, "TASK": 0.53, "r²SCAN": 0.24}, {"member": "a dangling bond on As, backed by one As, one Ga and one In, at H105, 0.9 Å into the In₀.₅Ga₀.₅As from interface 1, the upper As-terminated (001) face of In₀.₅Ga₀.₅As under Al₂O₃", "note": "In HSE06 these two charges are never the lowest together. The stack was built round an H atom at this site, so a larger passivant may have less room than one that was there as the insulator grew. In HSE06 the passivant isn't only a cap, as it also bonds to other atoms: in charge +1 and 0, Ga92; in charge −1, Al135 and Al200. Such a charge's energies aren't those of one bond. In HSE06's charge −2 the passivant has left the defect's own atoms, and bonds to Al135, Al180 and Al200. In HSE06's charge −3 the passivant has left the defect's own atoms, and bonds to Al135, Al180 and Al200. Bare: In r²SCAN the search found a lower electronic state for charge +1, whose energy is given without a relaxation of its own. With the passivant: In HSE06's charge −2 and −3 every held start rebonded, so that the defect left the site at which it was made, or spread into the glass. A level to a charge that stayed includes that rearrangement, which needn't be undone when the carrier returns. With the passivant: In charge +1 the atoms ended in different forms in HSE06 and r²SCAN, so part of their difference is one of structure.", "HSE06": -0.14, "HISS": -0.08, "TASK": -0.34, "r²SCAN": -0.32}], "agreement": {"margin": 0.05, "HISS against HSE06": {"on_each_member's_sign": {"agree": 2, "disagree": 0}, "on_each_pair's_order": {"agree": 1, "disagree": 0}, "mean_difference": 0.095, "mean_absolute_difference_as_percent_of_the_mean_size": 27.5, "mean_absolute_difference_in_changes_between_members_as_percent_of_their_mean_size": 10.1}, "TASK against HSE06": {"on_each_member's_sign": {"agree": 2, "disagree": 0}, "on_each_pair's_order": {"agree": 1, "disagree": 0}, "mean_difference": -0.11, "mean_absolute_difference_as_percent_of_the_mean_size": 31.9, "mean_absolute_difference_in_changes_between_members_as_percent_of_their_mean_size": 26.1}, "r²SCAN against HSE06": {"on_each_member's_sign": {"agree": 2, "disagree": 0}, "on_each_pair's_order": {"agree": 1, "disagree": 0}, "mean_difference": -0.245, "mean_absolute_difference_as_percent_of_the_mean_size": 71.0, "mean_absolute_difference_in_changes_between_members_as_percent_of_their_mean_size": 18.8}}}, {"quantity": "the level +1/−1 with the passivant, in eV over the valence edge of In₀.₅Ga₀.₅As", "methods_and_checks": ["Plane-wave PAW DFT, with waves that fade out about a cutoff of 510 eV and end at 561, the one k-point (¼, ¼, ¼) and 0.01 eV of Gaussian smearing. The meta-GGA r²SCAN and the screened hybrid HSE06 each relaxed all the atoms, at a fixed lattice. The learned potential PET-MAD proposed the forms. Each defect is in its lowest held charge, and a group such as OH is whole unless a note says otherwise. A layer's band edges are calculated apart, in the same functional on a k-mesh, and lined up by the potential at its inner atoms. They are the bulk material's, and lack a thin layer's confinement, though a monolayer's are those of the lone sheet. A crystal's have r²SCAN's shift from spin–orbit coupling, which nothing else has, and a glass's lie in the tails of its bands. Against 10 measured activation energies of H₂'s reaction with dangling bonds and of the H's loss, with zero-point terms, HSE06 was 0.35 eV off on average (16% of their size). That missed our marks, but beat predicting no change between like cases. The others' mean misses were: HISS 0.36 eV (17%), r²SCAN 0.39 eV (18%). At the Si and Ge of a channel, its barriers counted from H₂ in the gas were on average 0.33 eV too low (21%), and its energies to free an H atom 0.48 eV too high (18%). Some of the measured barriers count from H₂ dissolved in the oxide, which could move that first error by 0.1 eV (6%) either way. Those are all in Si, SiGe, SiC or SiO₂, and no other material's, passivant's or step's energy was checked. r²SCAN's anharmonic X–H stretches were on average 2.6% from 12 measured ones, some of them on free surfaces. That failed our check, as it did no better between like cases than predicting no change. Against 10 measured levels of dangling bonds at Si and SiC under SiO₂, HSE06 was 0.58 eV off on average (28% of the gap). That failed our check, as it did no better between like cases than predicting no change. On Si its +1/0 levels were on average 0.31 eV too low (28%), and its 0/−1 levels 0.13 eV too high (12%). On SiC those of a C adatom over a second-layer C, which may not be the measured centre, were 2.01 eV too high (62%). Against 46 measured levels of main-group defects in bulk crystals, placed in the middle of such stacks' channels, HSE06 gave a value for 43, and was 0.13 eV off on average (7% of the gap). That missed our marks, but beat predicting no change between like cases. Against 24 measured levels of transition metals placed likewise, HSE06 was 0.18 eV off on average (13% of the gap). That passed our check. Against 9 measured levels in insulators, which are less surely assigned, HSE06 gave a value for 7, and was 0.54 eV off on average (8% of the insulator's calculated gap), mostly too low. That missed our marks, but beat predicting no change between like cases. Against 36 measured valence offsets at insulators, HSE06 was 0.73 eV off on average (36% of their size), mostly too low. That missed our marks, but beat predicting no change between like cases. HSE06's isotropic hyperfine couplings were a median of 22% from 9 measured ones. That missed our marks, but beat predicting no change between like cases. For Al₂O₃ on As-terminated In₀.₅Ga₀.₅As(001), the HSE06 barrier for holes from In₀.₅Ga₀.₅As into amorphous Al₂O₃, as a mean over its interfaces, is 1.17 eV (44%) over one laboratory's measurement. For Al₂O₃ on As-terminated In₀.₅Ga₀.₅As(001), the HSE06 barrier for electrons from the valence edge of In₀.₅Ga₀.₅As into amorphous Al₂O₃, as a mean over its interfaces, is 1.76 eV (52%) under the median of 2 laboratories' measurements. On Al₂O₃ on As-terminated In₀.₅Ga₀.₅As(001): Its faces' As was allowed to bond to the film's metal but not to O, which sets a large dipole. Seven As atoms there are threefold. In HSE06 the film's bands, and probably its defects' levels with them, lie 1.7 eV lower against the channel than on a cation-terminated (001) face, and the barrier for electrons is 1.1 eV in place of 2.8. Measured barriers are nearer the latter."], "members": [{"member": "a dangling bond on As, backed by one Al, one Ga and one In, at H107, 0.8 Å into the In₀.₅Ga₀.₅As from interface 2, the lower As-terminated (001) face of In₀.₅Ga₀.₅As under Al₂O₃", "note": "The stack was built round an H atom at this site, so a larger passivant may have less room than one that was there as the insulator grew. In HSE06 the passivant isn't only a cap, as it also bonds to other atoms: in charge +1, Al188; in charge 0 and −1, In13 and Al115. Such a charge's energies aren't those of one bond. Bare: In HSE06's charge +1 every held start rebonded, so that the defect left the site at which it was made, or spread into the glass. A level to a charge that stayed includes that rearrangement, which needn't be undone when the carrier returns. ", "HSE06": 0.42, "HISS": 0.56, "TASK": 0.22, "r²SCAN": 0.17}, {"member": "a dangling bond on As, backed by one As, one Ga and one In, at H105, 0.9 Å into the In₀.₅Ga₀.₅As from interface 1, the upper As-terminated (001) face of In₀.₅Ga₀.₅As under Al₂O₃", "note": "The stack was built round an H atom at this site, so a larger passivant may have less room than one that was there as the insulator grew. In HSE06 the passivant isn't only a cap, as it also bonds to other atoms: in charge +1 and 0, Ga92; in charge −1, Al135 and Al200. Such a charge's energies aren't those of one bond. In HSE06's charge −2 the passivant has left the defect's own atoms, and bonds to Al135, Al180 and Al200. In HSE06's charge −3 the passivant has left the defect's own atoms, and bonds to Al135, Al180 and Al200. Bare: In r²SCAN the search found a lower electronic state for charge +1, whose energy is given without a relaxation of its own. With the passivant: In HSE06's charge −2 and −3 every held start rebonded, so that the defect left the site at which it was made, or spread into the glass. A level to a charge that stayed includes that rearrangement, which needn't be undone when the carrier returns. With the passivant: In charge +1 the atoms ended in different forms in HSE06 and r²SCAN, so part of their difference is one of structure.", "HSE06": -0.48, "HISS": -0.35, "TASK": -0.73, "r²SCAN": -0.68}], "agreement": {"margin": 0.05, "HISS against HSE06": {"on_each_member's_sign": {"agree": 2, "disagree": 0}, "on_each_pair's_order": {"agree": 1, "disagree": 0}, "mean_difference": 0.135, "mean_absolute_difference_as_percent_of_the_mean_size": 30.0, "mean_absolute_difference_in_changes_between_members_as_percent_of_their_mean_size": 1.1}, "TASK against HSE06": {"on_each_member's_sign": {"agree": 2, "disagree": 0}, "on_each_pair's_order": {"agree": 1, "disagree": 0}, "mean_difference": -0.225, "mean_absolute_difference_as_percent_of_the_mean_size": 50.0, "mean_absolute_difference_in_changes_between_members_as_percent_of_their_mean_size": 5.6}, "r²SCAN against HSE06": {"on_each_member's_sign": {"agree": 2, "disagree": 0}, "on_each_pair's_order": {"agree": 1, "disagree": 0}, "mean_difference": -0.225, "mean_absolute_difference_as_percent_of_the_mean_size": 50.0, "mean_absolute_difference_in_changes_between_members_as_percent_of_their_mean_size": 5.6}}}, {"quantity": "the level 0/−1 with the passivant, in eV over the valence edge of In₀.₅Ga₀.₅As", "methods_and_checks": ["Plane-wave PAW DFT, with waves that fade out about a cutoff of 510 eV and end at 561, the one k-point (¼, ¼, ¼) and 0.01 eV of Gaussian smearing. The meta-GGA r²SCAN and the screened hybrid HSE06 each relaxed all the atoms, at a fixed lattice. The learned potential PET-MAD proposed the forms. Each defect is in its lowest held charge, and a group such as OH is whole unless a note says otherwise. A layer's band edges are calculated apart, in the same functional on a k-mesh, and lined up by the potential at its inner atoms. They are the bulk material's, and lack a thin layer's confinement, though a monolayer's are those of the lone sheet. A crystal's have r²SCAN's shift from spin–orbit coupling, which nothing else has, and a glass's lie in the tails of its bands. Against 10 measured activation energies of H₂'s reaction with dangling bonds and of the H's loss, with zero-point terms, HSE06 was 0.35 eV off on average (16% of their size). That missed our marks, but beat predicting no change between like cases. The others' mean misses were: HISS 0.36 eV (17%), r²SCAN 0.39 eV (18%). At the Si and Ge of a channel, its barriers counted from H₂ in the gas were on average 0.33 eV too low (21%), and its energies to free an H atom 0.48 eV too high (18%). Some of the measured barriers count from H₂ dissolved in the oxide, which could move that first error by 0.1 eV (6%) either way. Those are all in Si, SiGe, SiC or SiO₂, and no other material's, passivant's or step's energy was checked. r²SCAN's anharmonic X–H stretches were on average 2.6% from 12 measured ones, some of them on free surfaces. That failed our check, as it did no better between like cases than predicting no change. Against 10 measured levels of dangling bonds at Si and SiC under SiO₂, HSE06 was 0.58 eV off on average (28% of the gap). That failed our check, as it did no better between like cases than predicting no change. On Si its +1/0 levels were on average 0.31 eV too low (28%), and its 0/−1 levels 0.13 eV too high (12%). On SiC those of a C adatom over a second-layer C, which may not be the measured centre, were 2.01 eV too high (62%). Against 46 measured levels of main-group defects in bulk crystals, placed in the middle of such stacks' channels, HSE06 gave a value for 43, and was 0.13 eV off on average (7% of the gap). That missed our marks, but beat predicting no change between like cases. Against 24 measured levels of transition metals placed likewise, HSE06 was 0.18 eV off on average (13% of the gap). That passed our check. Against 9 measured levels in insulators, which are less surely assigned, HSE06 gave a value for 7, and was 0.54 eV off on average (8% of the insulator's calculated gap), mostly too low. That missed our marks, but beat predicting no change between like cases. Against 36 measured valence offsets at insulators, HSE06 was 0.73 eV off on average (36% of their size), mostly too low. That missed our marks, but beat predicting no change between like cases. HSE06's isotropic hyperfine couplings were a median of 22% from 9 measured ones. That missed our marks, but beat predicting no change between like cases. For Al₂O₃ on As-terminated In₀.₅Ga₀.₅As(001), the HSE06 barrier for holes from In₀.₅Ga₀.₅As into amorphous Al₂O₃, as a mean over its interfaces, is 1.17 eV (44%) over one laboratory's measurement. For Al₂O₃ on As-terminated In₀.₅Ga₀.₅As(001), the HSE06 barrier for electrons from the valence edge of In₀.₅Ga₀.₅As into amorphous Al₂O₃, as a mean over its interfaces, is 1.76 eV (52%) under the median of 2 laboratories' measurements. On Al₂O₃ on As-terminated In₀.₅Ga₀.₅As(001): Its faces' As was allowed to bond to the film's metal but not to O, which sets a large dipole. Seven As atoms there are threefold. In HSE06 the film's bands, and probably its defects' levels with them, lie 1.7 eV lower against the channel than on a cation-terminated (001) face, and the barrier for electrons is 1.1 eV in place of 2.8. Measured barriers are nearer the latter."], "members": [{"member": "a dangling bond on As, backed by one Al, one Ga and one In, at H107, 0.8 Å into the In₀.₅Ga₀.₅As from interface 2, the lower As-terminated (001) face of In₀.₅Ga₀.₅As under Al₂O₃", "note": "In HSE06 these two charges are never the lowest together. The stack was built round an H atom at this site, so a larger passivant may have less room than one that was there as the insulator grew. In HSE06 the passivant isn't only a cap, as it also bonds to other atoms: in charge +1, Al188; in charge 0 and −1, In13 and Al115. Such a charge's energies aren't those of one bond. Bare: In HSE06's charge +1 every held start rebonded, so that the defect left the site at which it was made, or spread into the glass. A level to a charge that stayed includes that rearrangement, which needn't be undone when the carrier returns. ", "HSE06": 0.3, "HISS": 0.43, "TASK": -0.09, "r²SCAN": 0.09}, {"member": "a dangling bond on As, backed by one As, one Ga and one In, at H105, 0.9 Å into the In₀.₅Ga₀.₅As from interface 1, the upper As-terminated (001) face of In₀.₅Ga₀.₅As under Al₂O₃", "note": "In HSE06 these two charges are never the lowest together. The stack was built round an H atom at this site, so a larger passivant may have less room than one that was there as the insulator grew. In HSE06 the passivant isn't only a cap, as it also bonds to other atoms: in charge +1 and 0, Ga92; in charge −1, Al135 and Al200. Such a charge's energies aren't those of one bond. In HSE06's charge −2 the passivant has left the defect's own atoms, and bonds to Al135, Al180 and Al200. In HSE06's charge −3 the passivant has left the defect's own atoms, and bonds to Al135, Al180 and Al200. Bare: In r²SCAN the search found a lower electronic state for charge +1, whose energy is given without a relaxation of its own. With the passivant: In HSE06's charge −2 and −3 every held start rebonded, so that the defect left the site at which it was made, or spread into the glass. A level to a charge that stayed includes that rearrangement, which needn't be undone when the carrier returns. With the passivant: In charge +1 the atoms ended in different forms in HSE06 and r²SCAN, so part of their difference is one of structure.", "HSE06": -0.82, "HISS": -0.62, "TASK": -1.13, "r²SCAN": -1.04}], "agreement": {"margin": 0.05, "HISS against HSE06": {"on_each_member's_sign": {"agree": 2, "disagree": 0}, "on_each_pair's_order": {"agree": 1, "disagree": 0}, "mean_difference": 0.165, "mean_absolute_difference_as_percent_of_the_mean_size": 29.5, "mean_absolute_difference_in_changes_between_members_as_percent_of_their_mean_size": 6.2}, "TASK against HSE06": {"on_each_member's_sign": {"agree": 1, "disagree": 1}, "on_each_pair's_order": {"agree": 1, "disagree": 0}, "mean_difference": -0.35, "mean_absolute_difference_as_percent_of_the_mean_size": 62.5, "mean_absolute_difference_in_changes_between_members_as_percent_of_their_mean_size": 7.1}, "r²SCAN against HSE06": {"on_each_member's_sign": {"agree": 2, "disagree": 0}, "on_each_pair's_order": {"agree": 1, "disagree": 0}, "mean_difference": -0.215, "mean_absolute_difference_as_percent_of_the_mean_size": 38.4, "mean_absolute_difference_in_changes_between_members_as_percent_of_their_mean_size": 0.9}}}]}